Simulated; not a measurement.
{"formula": "C16H14N8S2", "space_group": "P2_1/c", "property": "Bader charges", "method": {"name": "r²SCAN+rVV10, with Bader's analysis of the density", "program": "our DFT code", "known_error": "In our tests on over 100 crystals, our DFT code's and VASP's mean charges of an element differed by 0.01 e in the median, and by about 0.3 e at most, in perchlorates, where our DFT code's match a calculation with all the electrons."}, "notes": ["Sites are numbered by element in the order of the structure's list, and are given only where an element's atoms differ by 0.05 e or more.", "A Bader charge is not an oxidation state: in a salt it's usually smaller, and in an alloy it also counts how the atoms share the space.", "Our own script averages the atoms' charges, and gives any maximum of the density on a bond between two like atoms of a non-metal or metalloid to those atoms.", "The remaining notes are on the crystal's structure and ground state.", "In a crystal of molecules, the gap in r²SCAN+rVV10 was typically 35 to 45% narrower than by G₀W₀ in our tests."], "structure": {"cell": {"a": 9.304, "b": 13.439, "c": 6.726, "beta": 102.26}, "sites": [["C", "4e", 0.0289, 0.0383, 0.4354], ["C", "4e", 0.1213, 0.5926, 0.6861], ["C", "4e", 0.3553, 0.6747, 0.6382], ["C", "4e", 0.3458, 0.2112, 0.7973], ["C", "4e", 0.4055, 0.7275, 0.1535], ["C", "4e", 0.3978, 0.114, 0.8125], ["C", "4e", 0.452, 0.5949, 0.6547], ["C", "4e", 0.4447, 0.21, 0.3143], ["H", "4e", 0.0515, 0.5559, 0.203], ["H", "4e", 0.0611, 0.1071, 0.5193], ["H", "4e", 0.2291, 0.226, 0.7722], ["H", "4e", 0.3272, 0.6669, 0.1393], ["H", "4e", 0.3209, 0.0526, 0.8028], ["H", "4e", 0.4107, 0.5194, 0.6371], ["H", "4e", 0.4039, 0.1344, 0.3025], ["N", "4e", 0.0201, 0.1103, 0.8881], ["N", "4e", 0.024, 0.188, 0.017], ["N", "4e", 0.1058, 0.7176, 0.4741], ["N", "4e", 0.2014, 0.658, 0.6019], ["S", "4e", 0.1961, 0.504, 0.8642]], "relaxed_in": "r²SCAN+rVV10", "starting_structure": "a measured one from the Crystallography Open Database"}, "values": {"mean_charges_e": {"C": 0.13, "H": 0.08, "N": -0.45, "S": 0.23}, "charges_of_unlike_sites_e": {"C1": -0.08, "C2": 0.86, "C3": 0.32, "C4": -0.01, "C5": 0.0, "C6": -0.03, "C7": -0.02, "C8": -0.01, "H1": 0.08, "H2": 0.1, "H3": 0.11, "H4": 0.08, "H5": 0.05, "H6": 0.06, "H7": 0.06, "N1": -0.69, "N2": -0.08, "N3": -0.1, "N4": -0.92}, "mean_basin_volumes_Å3": {"C": 10.1, "H": 6.5, "N": 13.0, "S": 25.1}}, "ground_state": {"method": "r²SCAN+rVV10", "program": "our DFT code", "energy_above_hull_meV_per_atom": 294, "magnetic_order": "none"}, "notes_on_the_results": {"notes": ["The remaining notes are on the crystal's structure and ground state.", "Its volume ends 6% smaller and its cell's c ends 6% shorter than in the measured structure from which it began. The calculation leaves out thermal and zero-point expansion."]}, "run_times": {"this_property": ["Our DFT code, r²SCAN+rVV10 single point with Bader charges (80 atoms, 48 k-points): 36 s on 16 vCPUs (AMD EPYC)."]}}